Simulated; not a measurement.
{"title": "On Cu(111) with an adatom, one Cu atom takes 1 Cl and then 2 PMe₃", "sort": "ligands on a metal's adatom", "process": "A model of a step in thermal atomic layer etching. Materials and reagents are varied systematically, so this pair needn't be a known or workable etch.", "surface": "Cu(111) with an adatom. The reacting atom is the added Cu. It starts with 3 Cu as neighbours.", "notation": "Each energy is that of its equation's right side less the left, so it's negative where energy is released. What isn't in square brackets is a gas. PMe₃ is trimethylphosphine.", "series": [{"series": "On a face-centred cubic metal's (111) face with an adatom, a metal atom takes 1 Cl and then 2 PMe₃", "what_changes": "the metal", "here": "Cu"}, {"series": "On Cu(111) with an adatom, one Cu atom takes 1 Cl and then one PMe₃ after another", "what_changes": "their number", "here": 2}], "method": {"slab": "The slab was cut from the crystal at r²SCAN+rVV10's lattice, with 3 atomic layers, of which the lowest is held at the bulk's places. One further atom sits where the crystal would go on. For this record DFT relaxed all but the 25 held atoms of the slab's 76 (Cu₇₆), in a periodic cell of 12.59 by 12.59 Å at 60° (1.37 nm²) that is 25 Å high.", "dft": "Plane-wave PAW DFT in our DFT code, with a cutoff of 570 eV (around which the plane waves fade out), a 3×3 mesh of k-points centred on Γ, Gaussian smearing of 0.1 eV and a dipole correction. Each gas is one molecule in a box, at the same cutoff. Structures were converged on r²SCAN+rVV10's own forces, to 0.03 eV/Å unless a doubt says otherwise, by our optimiser, in which a learned potential only chooses the next point. Each energy is then a single point with a search for lower electronic states, magnetic ones included. The values in rev-vdW-DF2 and RPBE are such single points on r²SCAN+rVV10's structures, and not those methods' own minima or saddles. RPBE has no dispersion term, so can put a state that dispersion binds, as it does a large adsorbed molecule, far too high.", "search": "Each changed surface was searched with the potential PET-MAD-S 1.6, learned from r²SCAN without spin, with D3(BJ) added, in 144 relaxations from random starts, short hot dynamics and ligands placed anew. The lowest forms were then annealed and ranked again by a second learned potential, for further starts. Only forms in which every ligand is whole and bonded to the reacting atom, and no other metal atom has moved by over 1.6 Å, were counted. Each ligand also had to be no more than 0.3 Å further from the adatom than from the terrace. Molecules' shapes and spins were searched with the learned potential OrbMol-v2. DFT relaxed the lowest one or few of each, and its own lowest is given. A lower form may exist.", "crystal": "The bulk crystal is Cu in the space group Fm-3m, relaxed in r²SCAN+rVV10, with a 22×22×22 mesh of k-points."}, "known_errors": ["This sort of step hasn't been checked against measurements on surfaces.", "A search with twice the effort and another seed led DFT to a form of one of the changed surfaces over 0.1 eV lower in 11 of 46 repeated cases (by up to 1.33 eV). Those repeats were made without any deeper search. On halides, slabs with 1.5 to 2.1 times the atoms changed 12 cases' energies by 0.076 eV on average (2.1% of their mean size), and by at most 0.22. VASP, on the same structures and where it found the same total moments, changed 26 cases' energies by 0.035 eV on average (1.3% of their mean size), and by at most 0.18. A finer k-mesh changed 24 cases' energies by 0.007 eV on average (0.2% of their mean size), and by at most 0.08.", "Molecules and crystals passed our check of the changes between like cases, against measured or tabulated enthalpies, which include the vibrations that these energies lack. r²SCAN+rVV10's mean errors, with their shares of the enthalpies' mean size, were 0.17 eV (5%) for 19 sublimations of halides, 0.10 eV (9%) for 13 gaseous dimers and adducts, 0.31 eV (33%) for 9 gas reactions that each exchange two to four F for Cl (half of it from InF₃ alone) and 0.33 eV (35%) for 4 reactions that form gaseous acetylacetonates. In the first two groups its values mostly lie above the enthalpies. On r²SCAN+rVV10's structures the four shares were 4, 8, 50 and 52% in HSE06-D3(BJ); 11, 10, 39 and 46% in rev-vdW-DF2; 43, 42, 41 and 53% in RPBE; 4, 5, 35 and 24% in ωB97M-V.", "Energies are electronic ones, extrapolated to no smearing, with no zero-point, thermal or entropy terms and no spin–orbit coupling. They hold for this slab and coverage, and the slab's size wasn't varied for this case.", "These are differences between minima. No barrier was calculated, nor any decomposition of the ligands, and each gas is the one written molecule, though some would condense or form larger ones."], "values": [{"quantity": "energy of the whole removal from this site", "definition": "[the starting surface] + HCl + 2 PMe₃ → [the surface without its Cu atom] + CuCl(PMe₃)₂ + 0.5 H₂", "eV": {"r²SCAN+rVV10": -2.11, "rev-vdW-DF2": -1.87, "RPBE": -1.65}, "agreement": "The 2 methods with dispersion agree on the sign, and span 0.24 eV, or 11% of r²SCAN+rVV10's value. RPBE, without dispersion, has the same sign as r²SCAN+rVV10."}, {"quantity": "energy of the whole removal from the bulk crystal", "definition": "[one Cu atom's share of the bulk crystal] + HCl + 2 PMe₃ → CuCl(PMe₃)₂ + 0.5 H₂", "eV": {"r²SCAN+rVV10": -1.14, "rev-vdW-DF2": -1.05, "RPBE": -0.93}, "agreement": "The 2 methods with dispersion agree on the sign, and span 0.09 eV, or 8% of r²SCAN+rVV10's value. RPBE, without dispersion, has the same sign as r²SCAN+rVV10."}], "notes": ["In 144 relaxations, from the site as it was prepared, the potential found no minimum for the Cu atom with 1 Cl and 2 PMe₃ on it, or for a state on the way to it. Most often a ligand was no longer bonded to the reacting atom. So the values that need it aren't given."], "states": {"about": "All of these are r²SCAN+rVV10's, unless a key names another method. An atom's number is its place in the cell, and a bonded neighbour is any atom within about 1.3 times the sum of the covalent radii. Where a molecule has no bound empty level, its LUMO is a state of its box. A d band's centre is taken from 10 eV below the Fermi level to 5 eV above. The dipole is the whole cell's, and is positive where its positive end is on top. Numbers differ from state to state. Positions are those of the reacting atom, its ligands and their bonded neighbours, or of the atoms around a vacancy, with the vacuum along +z.", "each": [{"state": "the starting surface", "formula": "Cu₇₆", "bonded_neighbours_Å": {"Cu76": "Cu64 2.35, Cu68 2.35, Cu63 2.36"}, "bonds_that_tie_it_to_the_surface_Å": {"Cu76": [2.35, 2.35, 2.36]}, "bader_charges_e": {"Cu76": 0.03}, "work_function_eV": 4.63, "d_band_centres_from_the_fermi_level_eV": {"Cu76": -1.97}, "dipole_e_Å": 0.21, "positions_Å": "Cu63 7.53 4.35 10.07; Cu64 10.09 4.35 10.07; Cu68 8.81 6.57 10.07; Cu76 8.82 5.09 11.90"}, {"state": "the surface with 1 Cl and 1 PMe₃ on its Cu atom", "formula": "Cu₇₆PC₃H₉Cl", "other_starts_relaxed_by_dft_lie_higher_by_eV": [0.0, 0.0, 0.02], "bonded_neighbours_Å": {"Cu76": "P78 2.20, Cl77 2.27, Cu64 2.44, Cu68 2.45, Cu63 2.46"}, "bonds_that_tie_it_to_the_surface_Å": {"Cu76": [2.44, 2.45, 2.46]}, "ligands'_bonds_to_metal_atoms_Å": ["Cl: Cl77–Cu69 2.34, Cl77–Cu76 2.27", "PMe₃: P78–Cu76 2.20"], "rise_from_its_starting_place_Å": 0.1, "bader_charges_e": {"Cu76": 0.28, "Cl77": -0.59, "P78": 1.8, "sum over the ligands": -0.34}, "work_function_eV": 3.81, "d_band_centres_from_the_fermi_level_eV": {"Cu76": -2.56}, "dipole_e_Å": 0.76}, {"state": "PMe₃", "formula": "PC₃H₉", "bader_charges_e": {"P1": 1.6}}, {"state": "the surface without its Cu atom", "formula": "Cu₇₅", "work_function_eV": 4.79, "dipole_e_Å": 0.0}, {"state": "CuCl(PMe₃)₂", "formula": "CuP₂C₆H₁₈Cl", "bonded_neighbours_Å": {"Cu1": "P16 2.17, P3 2.17, Cl2 2.22"}, "bader_charges_e": {"Cu1": 0.34, "Cl2": -0.72, "P3": 1.76, "P16": 1.76}, "homo_lumo_gap_eV": {"r²SCAN+rVV10": 3.71}, "positions_Å": "Cu1 9.77 10.49 10.00; Cl2 11.10 10.73 11.76; P3 10.37 12.06 8.62; C4 10.26 13.69 9.42; C5 9.64 12.37 6.97; C6 12.15 11.93 8.25; H7 9.22 13.95 9.59; H8 10.72 14.47 8.81; H9 10.76 13.63 10.38; H10 10.12 13.21 6.48; H11 8.58 12.57 7.08; H12 9.75 11.48 6.35; H13 12.35 11.04 7.65; H14 12.51 12.81 7.70; H15 12.69 11.84 9.19; P16 8.50 8.79 10.49; C17 7.19 8.10 9.42; C18 9.51 7.32 10.87; C19 7.62 9.08 12.06; H20 7.62 7.78 8.47; H21 6.45 8.87 9.20; H22 6.69 7.25 9.89; H23 8.90 6.52 11.29; H24 10.01 6.97 9.97; H25 10.27 7.62 11.59; H26 8.35 9.41 12.80; H27 7.12 8.17 12.41; H28 6.88 9.87 11.93"}, {"state": "HCl", "formula": "HCl", "bonded_neighbours_Å": {"H1": "Cl2 1.28"}, "bader_charges_e": {"H1": 0.29, "Cl2": -0.29}}, {"state": "H₂", "formula": "H₂", "bonded_neighbours_Å": {"H1": "H2 0.74"}, "bader_charges_e": {"H1": 0.0, "H2": 0.0}}]}, "run_times": ["r²SCAN+rVV10 relaxation in our DFT code, with the learned potential PET-MAD choosing the steps, 6 runs (75 to 90 atoms): 190 to 459 s each on 16 vCPUs (AMD EPYC).", "r²SCAN+rVV10 single point in our DFT code, with a search for lower electronic states, 6 runs (75 to 90 atoms): 805 to 1,445 s each on 16 vCPUs (AMD EPYC, Intel Xeon).", "rev-vdW-DF2 single point in our DFT code, with a search for lower electronic states, 3 runs (75 to 90 atoms): 453 to 625 s each on 16 vCPUs (AMD EPYC, Intel Xeon).", "RPBE single point in our DFT code, with a search for lower electronic states, 3 runs (75 to 90 atoms): 317 to 538 s each on 16 vCPUs (AMD EPYC, Intel Xeon).", "search for low forms with the learned potential PET-MAD and D3(BJ), 4 runs (75 to 90 atoms): 678 to 1,142 s each on 16 vCPUs (AMD EPYC, Intel Xeon).", "anneals by molecular dynamics, and relaxations with a learned potential, and not DFT, 2 runs (75 to 90 atoms): 102 to 120 s each on one shared H100.", "search for a molecule's low forms with the learned potential OrbMol-v2, 4 runs (2 to 28 atoms): 9 to 60 s each on 8 vCPUs (AMD EPYC, Intel Xeon).", "r²SCAN+rVV10 relaxation of a molecule in our DFT code, with the learned potential OrbMol-v2 choosing the steps, 4 runs (2 to 28 atoms): 10 to 44 s each on 16 vCPUs (AMD EPYC).", "r²SCAN+rVV10 single point of a molecule in our DFT code, with a search for lower electronic states, 3 runs (2 to 13 atoms): 37 to 38 s each on 8 vCPUs (AMD EPYC).", "rev-vdW-DF2 single point of a molecule in our DFT code, with a search for lower electronic states, 3 runs (2 to 13 atoms): 16 to 22 s each on 8 vCPUs (AMD EPYC).", "RPBE single point of a molecule in our DFT code, with a search for lower electronic states, 3 runs (2 to 13 atoms): 8 to 13 s each on 8 vCPUs (AMD EPYC).", "r²SCAN+rVV10 single point of a molecule in our DFT code, with a search for lower electronic states (28 atoms): 78 s on 16 vCPUs (AMD EPYC).", "rev-vdW-DF2 single point of a molecule in our DFT code, with a search for lower electronic states (28 atoms): 29 s on 16 vCPUs (AMD EPYC).", "RPBE single point of a molecule in our DFT code, with a search for lower electronic states (28 atoms): 22 s on 16 vCPUs (AMD EPYC).", "r²SCAN+rVV10 single point of the bulk crystal in our DFT code, with a search for lower electronic states (1 atoms): 5 s on 16 vCPUs (AMD EPYC).", "rev-vdW-DF2 single point of the bulk crystal in our DFT code, with a search for lower electronic states (1 atoms): 6 s on 16 vCPUs (AMD EPYC).", "RPBE single point of the bulk crystal in our DFT code, with a search for lower electronic states (1 atoms): 5 s on 16 vCPUs (AMD EPYC)."]}